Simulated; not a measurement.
{"defect": "La in place of Hf", "place": "3.0 Å from the electrode's outer plane at interface 1, in the monoclinic HfO₂", "stack": "monoclinic HfO₂(010) between TiN(001) electrodes with 7.5 more O per nm²", "series": ["La in place of the oxide's cation, in a stack of monoclinic HfO₂(010) between TiN(001) electrodes with 7.5 more O per nm², by its depth", "Impurities in place of the oxide's cation at interface 1, in a stack of monoclinic HfO₂(010) between TiN(001) electrodes with 7.5 more O per nm², by the element", "La in place of the oxide's cation at the interface, for monoclinic HfO₂ between electrodes, by the electrode"], "model": "The clean cell has 304 atoms and an area of 107 Å², with sides of 10.6 and 10.7 Å. It repeats the electrode and the oxide with no vacuum, so it's a shorted capacitor with two interfaces, whose outer planes of metal are 21.9 Å apart. The electrode is 5 atomic planes of rock-salt TiN(001). It's strained by +2.5% and −3.0% in the plane, to fit the oxide, which has r²SCAN's lattice. The oxide has 8 O atoms beyond its formula for each interface. From interface 1 to 2, its planes of 8 cations have 16, 16, 16, 16, 16, 16, 16 and 16 O atoms before, between and after them. The learned potential PET-MAD annealed its faces from 2200 K, with springs that kept the electrode whole and the layers from mixing. r²SCAN took the lowest of 3 such stacks, tried 14 local disturbances on it (none of the last round lowered it by over 0.06 eV), and relaxed its atoms and period. It is one model, and a real interface has many structures.", "method": "Plane-wave PAW DFT, with waves that fade out about a cutoff of 510 eV and end at 561, a shifted 2×2×1 k-mesh and 0.2 eV of Gaussian smearing, extrapolated to none. The meta-GGA r²SCAN relaxed all the atoms. The screened hybrid HSE06, the meta-GGA LAK and the GGA PBEsol are single points on its structures. Each functional's last run had a search for lower electronic states, and a free spin unless a note says otherwise. A hybrid gives the oxide the widest gap of these, and is the least suited to the metal. The learned potential PET-MAD relaxed 14 starts at this site. r²SCAN relaxed 3 of the resulting forms. Before r²SCAN's lowest form was chosen, another learned potential relaxed 64 distortions of the best so far, and r²SCAN relaxed 1 of the new forms that it gave. The lattice is the clean stack's. Every formation energy includes r²SCAN's step to a 4×4×1 mesh, which is +0.05 eV. The oxide's band edges are its bulk's in the same functional, lined up by the potential at its inner atoms. The cell is neutral, so any charge on the defect comes from the electrodes, whose Fermi level sets it. Every value is for this cell's 9.4 × 10¹³ defects per cm², with no correction to a lone defect. Inside the oxide that density favours smaller charges, lowers a positive defect's levels and raises a negative one's. No value has vibrations or temperature.", "known_errors": "Against 10 measured barriers for electrons, in stacks with stoichiometric interfaces, HSE06 was 1.34 eV off on average (42% of their size), mostly too low. That failed our check, as it did no better between like cases than predicting no change. Against 8 measured barriers for electrons, in stacks with oxidised interfaces, HSE06 was 0.80 eV off on average (25% of their size), mostly too low. That failed our check, as it did no better between like cases than predicting no change. A defect's shift of the barrier had the measured sign in 9 of 9 cases in HSE06, as a median over sites, though 7 of those medians were under 0.1 eV. No formation energy or size of a shift was checked. Where this model's barriers differ from a real gate's, a defect inside the oxide can take another charge there, and its energy differs by about its charge times that. In r²SCAN, doubling the cell's area (at one k-point) lowered the formation energies of charged defects inside the oxide by 0.07 to 0.21 eV in HfO₂ (four cases, averaging 3.5% of their mean size) and by 0.4 to 0.5 eV in SiO₂ (three, 23%). It moved two in amorphous Al₂O₃ by −0.1 and +0.7 eV, the second of which had rebuilt the small cell's glass, and two at an interface by up to 0.06 eV. A harder search, from other random starts, agreed within 0.02 eV in 22 of 23 sampled cases, and lowered one O vacancy in a glass by 1.4 eV (23%). Both used only PET-MAD. Further starts from another learned potential lowered 5 of 50 cases by over 0.1 eV, by a median of 0.4 eV (19%) and up to 4.8, and the method says whether this case had those. No search annealed, so a lower form can still be missed, above all in a glass.", "notes": ["In r²SCAN O126 and O124 have moved in a chain, so in effect one O has left its site, 2.1 Å from the electrode's outer plane at interface 1, for a place 2.7 Å away and 0.8 Å from the electrode's outer plane at interface 1. So the values are of the defect together with that rearrangement.", "In r²SCAN the bonding also changed over 5 Å from the defect (N99–Ti103, N100–Ti103 and O128–Hf132), which is particular to this model, and the bands' shifts include that dipole."], "conventions": "A formation energy exchanges atoms with double hcp La and hcp Hf. A solid element has its r²SCAN structure and no spin, and a hybrid's energy for a metal is a doubtful zero. Edges and peaks count from the Fermi level, and the near atoms' places from the defect, with z rising through the oxide from interface 1 to 2. The barrier runs from the Fermi level to the oxide's conduction edge. The bands' shift fades towards a far electrode because the two are shorted. The barrier's shift follows that of the bands back to the nearer interface, and a positive one raises the electrode's effective work function. A peak is one in the density of Kohn–Sham states on the oxide's atoms near the defect, between −5 and +2.8 eV, and isn't a charge transition level. An orbital of both spins that lay wholly on those atoms would count as two states.", "the_site_in_the_clean_stack_in_r²SCAN": [{"atom": "Hf130", "bonds_angstrom": ["O 2.04", "O 2.06", "O 2.08", "O 2.09", "O 2.10", "O 2.17", "O 2.35"], "bader_charge": 2.7}], "formation_energy_eV": {"HSE06": 1.49, "LAK": 2.03, "r²SCAN": 1.79, "PBEsol": 1.59}, "electron_barrier_of_the_clean_interface_eV": {"HSE06": 2.23, "LAK": 2.04, "r²SCAN": 1.93, "PBEsol": 1.67}, "shift_of_that_barrier_eV": {"HSE06": 0.26, "LAK": 0.27, "r²SCAN": 0.26, "PBEsol": 0.24}, "agreement_of_the_functionals": {"formation_energy": "the same sign in all, with a spread of 0.54 eV, or 31% of its mean size", "shift_of_the_barrier": "the same sign in all, with a spread of 0.03 eV, or 12% of its mean size"}, "relaxed_structure": {"r²SCAN": {"bonds_angstrom": {"La305": {"O138": 2.29, "O142": 2.3, "O124": 2.4, "O293": 2.42, "O146": 2.54, "O292": 2.56, "O126": 2.59, "O296": 2.64}}, "new_bonds_between_host_atoms_angstrom": {"N88–Ti118": 1.99, "N99–Ti103": 2.57, "N100–Ti103": 2.26, "Ti111–O121": 2.46, "Ti112–O126": 1.74, "Ti114–O289": 2.43, "Ti118–O124": 1.95, "Ti119–O289": 1.93, "O126–Hf135": 2.01, "O128–Hf132": 2.78, "Hf135–O293": 2.12, "Hf136–O295": 2.83, "Hf156–O293": 2.72}, "broken_bonds_angstrom": {"N82–Ti114": 2.95, "N100–Ti112": 3.27, "N101–Ti112": 3.25, "N107–Ti119": 4.0, "N108–Ti119": 3.43, "Ti118–O126": 4.3, "Ti118–O293": 4.16, "Ti118–O296": 2.84, "O124–Hf135": 3.69, "O126–Hf134": 5.86, "Hf129–O145": 3.28}, "largest_move_of_a_host_atom_angstrom": {"within 5 Å": 3.85, "beyond": 0.51}, "near_atoms_angstrom": {"La305": [0.0, 0.0, 0.0], "O138": [0.65, 1.77, 1.31], "O142": [-1.05, -0.96, 1.8], "O124": [-0.62, -0.8, -2.17], "O293": [-0.48, -2.37, -0.09], "O146": [1.67, -1.05, 1.59], "O292": [-1.59, 1.7, -1.05], "O126": [-2.43, -0.69, -0.56], "O296": [1.95, -1.4, -1.11], "O149": [-2.19, 1.55, 1.72], "Ti119": [-0.75, -2.64, -1.84], "Ti112": [-2.65, 0.21, -2.04], "Hf135": [-2.46, -2.28, 0.67], "Ti118": [0.78, -0.13, -3.37], "Hf156": [0.26, -2.4, 2.53], "Hf134": [2.12, 2.89, 0.39], "O294": [0.49, 3.48, -1.07]}}}, "other_minima_without_the_electronic_search": {"r²SCAN": [{"eV_higher": 0.43, "bonded_to": "eight O"}]}, "electrons": {"HSE06": {"oxide_edges_nearest_the_defect_in_the_clean_stack_eV": {"valence": -3.45, "conduction": 2.23}, "those_edges_as_the_layer_of_defects_shifts_them_eV": {"valence": -3.37, "conduction": 2.31}, "peaks_that_it_adds_in_that_gap": "none found", "bader_electrons_gained_by_the_electrode": -0.65, "bader_charges": {"La305": 2.21, "O138": -1.37, "O142": -1.36, "O124": -1.24, "O293": -1.21, "O146": -1.39, "O292": -1.29}, "their_changes_from_the_clean_stack": {"O138": -0.01, "O142": 0.04, "O124": 0.05, "O293": -0.03, "O146": -0.02, "O292": 0.01}, "spin_on_the_near_atoms_muB": 0.0, "shift_of_the_oxide's_bands_eV_by_distance_from_that_interface": {"5 Å": 0.1, "8 Å": 0.17, "11 Å": 0.13, "14 Å": 0.1, "18 Å": 0.05}}, "LAK": {"oxide_edges_nearest_the_defect_in_the_clean_stack_eV": {"valence": -2.76, "conduction": 2.04}, "those_edges_as_the_layer_of_defects_shifts_them_eV": {"valence": -2.66, "conduction": 2.14}, "peaks_that_it_adds_in_that_gap": "none found", "bader_electrons_gained_by_the_electrode": -0.65, "bader_charges": {"La305": 2.19, "O138": -1.37, "O142": -1.36, "O124": -1.22, "O293": -1.2, "O146": -1.39, "O292": -1.28}, "their_changes_from_the_clean_stack": {"O138": -0.01, "O142": 0.04, "O124": 0.06, "O293": -0.03, "O146": -0.02, "O292": 0.01}, "spin_on_the_near_atoms_muB": 0.0, "shift_of_the_oxide's_bands_eV_by_distance_from_that_interface": {"5 Å": 0.12, "8 Å": 0.17, "11 Å": 0.13, "14 Å": 0.09, "18 Å": 0.05}}, "r²SCAN": {"oxide_edges_nearest_the_defect_in_the_clean_stack_eV": {"valence": -2.65, "conduction": 1.93}, "those_edges_as_the_layer_of_defects_shifts_them_eV": {"valence": -2.56, "conduction": 2.03}, "peaks_that_it_adds_in_that_gap": "none found", "bader_electrons_gained_by_the_electrode": -0.65, "bader_charges": {"La305": 2.16, "O138": -1.34, "O142": -1.33, "O124": -1.2, "O293": -1.18, "O146": -1.37, "O292": -1.26}, "their_changes_from_the_clean_stack": {"O138": -0.01, "O142": 0.04, "O124": 0.06, "O293": -0.03, "O146": -0.02, "O292": 0.01}, "spin_on_the_near_atoms_muB": 0.0, "shift_of_the_oxide's_bands_eV_by_distance_from_that_interface": {"5 Å": 0.12, "8 Å": 0.17, "11 Å": 0.12, "14 Å": 0.09, "18 Å": 0.05}}, "PBEsol": {"oxide_edges_nearest_the_defect_in_the_clean_stack_eV": {"valence": -2.3, "conduction": 1.67}, "those_edges_as_the_layer_of_defects_shifts_them_eV": {"valence": -2.22, "conduction": 1.75}, "peaks_that_it_adds_in_that_gap": [{"eV": 1.68, "state": "empty", "states_on_the_near_atoms": 0.4, "mostly_on": ["La305", "O126", "O296"]}], "bader_electrons_gained_by_the_electrode": -0.61, "bader_charges": {"La305": 2.08, "O138": -1.29, "O142": -1.28, "O124": -1.15, "O293": -1.12, "O146": -1.31, "O292": -1.2}, "their_changes_from_the_clean_stack": {"O138": -0.01, "O142": 0.04, "O124": 0.06, "O293": -0.03, "O146": -0.02, "O292": 0.01}, "spin_on_the_near_atoms_muB": 0.0, "shift_of_the_oxide's_bands_eV_by_distance_from_that_interface": {"5 Å": 0.11, "8 Å": 0.15, "11 Å": 0.11, "14 Å": 0.08, "18 Å": 0.04}}}, "run_times": ["search of the defect's forms with the learned potential PET-MAD (304 atoms): 346 s on 16 vCPUs (AMD EPYC).", "relaxation with r²SCAN, 6 runs (304 atoms): 142 to 1,561 s each on 16 vCPUs (AMD EPYC).", "single point with r²SCAN, 4 runs (304 atoms): 328 to 1,160 s each on 32 vCPUs (AMD EPYC).", "relaxations with a learned potential, and not DFT (304 atoms): 13 s on one shared H100.", "single point with HSE06, 2 runs (304 atoms): 509 to 545 s each on one H200.", "single point with LAK, 2 runs (304 atoms): 719 to 1,163 s each on 32 vCPUs (AMD EPYC).", "single point with PBEsol, 2 runs (304 atoms): 434 to 1,094 s each on 32 vCPUs (AMD EPYC)."]}